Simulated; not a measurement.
{"formula": "Sc6Ni2Al", "space_group": "Immm", "property": "electric field gradients and quadrupole couplings", "method": {"name": "r²SCAN", "program": "our DFT code", "known_error": "In our tests on 74 crystals, 83 quadrupole couplings of various elements lay typically 10% from the measured ones, and within 25% four times in five, though small ones can be far off."}, "notes": ["The gradients are for atoms at rest. Vzz is the tensor's principal value of largest size. A coupling is the size of eQVzz/h, for the isotope's tabulated quadrupole moment Q (Stone, IAEA, INDC(NDS)-0833, 2021). A site's number counts its element's sites in the structure's order."], "caution": "Some of these results are doubtful; see the notes after them.", "structure": {"cell": {"a": 8.778, "b": 8.791, "c": 9.257}, "sites": [["Sc", "8l", 0, 0.2952, 0.2353], ["Sc", "8m", 0.2026, 0, 0.1766], ["Sc", "8n", 0.2837, 0.315, 0], ["Ni", "4g", 0, 0.1497, 0], ["Ni", "4i", 0, 0, 0.3742], ["Al", "2b", 0, 0.5, 0.5], ["Al", "2d", 0.5, 0, 0.5]], "relaxed_in": "r²SCAN", "starting_structure": "a calculated one from the Alexandria database"}, "values": {"sites": {"Sc1": {"Vzz_1e21_V_per_m2": 1.85, "asymmetry": 0.74, "isotope": "45Sc", "quadrupole_coupling_size_MHz": 9.86, "highest_NQR_line_MHz": 1.99}, "Sc2": {"Vzz_1e21_V_per_m2": 0.69, "asymmetry": 0.45, "isotope": "45Sc", "quadrupole_coupling_size_MHz": 3.65, "highest_NQR_line_MHz": 0.765}, "Sc3": {"Vzz_1e21_V_per_m2": -3.57, "asymmetry": 0.1, "isotope": "45Sc", "quadrupole_coupling_size_MHz": 19.0, "highest_NQR_line_MHz": 4.07}, "Ni1": {"Vzz_1e21_V_per_m2": 9.15, "asymmetry": 0.53, "isotope": "61Ni", "quadrupole_coupling_size_MHz": 35.8, "highest_NQR_line_MHz": 18.7}, "Ni2": {"Vzz_1e21_V_per_m2": -4.66, "asymmetry": 0.55, "isotope": "61Ni", "quadrupole_coupling_size_MHz": 18.2, "highest_NQR_line_MHz": 9.57}, "Al1": {"Vzz_1e21_V_per_m2": 0.85, "asymmetry": 0.71, "Vzz_axis": "along b", "isotope": "27Al", "quadrupole_coupling_size_MHz": 3.0, "highest_NQR_line_MHz": 0.834}, "Al2": {"Vzz_1e21_V_per_m2": 0.69, "asymmetry": 0.56, "Vzz_axis": "along b (towards a neighbouring Ni)", "isotope": "27Al", "quadrupole_coupling_size_MHz": 2.44, "highest_NQR_line_MHz": 0.694}}}, "ground_state": {"method": "r²SCAN", "program": "our DFT code", "energy_above_hull_meV_per_atom": 0, "magnetic_order": "none"}, "notes_on_the_results": {"notes": ["By Löwdin's projections, Al1's p orbital along the axis of Vzz holds 1.02 electrons, and the two across it 1.04 each on average; Al2's p orbital along the axis of Vzz holds 0.93 electrons, and the two across it 0.99 each on average. These counts move charge from anions to cations, so they compare only between sites with like neighbours, and to about 0.03 electron. In our tests an imbalance of under 0.2 electron followed the gradient poorly.", "The gradient at Ni1 and Ni2 is less sure than the known error says. In our repeats of gradients over 0.3 × 10²¹ V/m² that passed our other checks, our DFT code's and VASP's sizes differed by over a quarter at 17 of 48 sites of Ni and 12 of 44 of Ir, against 4% of all others.", "At Sc1, Sc2, Sc3, Ni1 and Ni2, a coarser mesh of k-points may change the gradient by up to a quarter, or by 0.04 × 10²¹ V/m² where it is small."]}, "run_times": {"this_property": ["Our DFT code, r²SCAN single point with electric field gradients, 2 runs (18 atoms): 11 s (256 k-points) and 28 s (500 k-points) on 16 vCPUs (AMD EPYC).", "Our DFT code, r²SCAN single point (18 atoms, 256 k-points): 22 s on 16 vCPUs (AMD EPYC).", "Together these used 16 vCPU-minutes."]}}